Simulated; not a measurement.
{"formula": "TlGaTe2", "space_group": "I4/mcm", "property": "sound speeds, the Debye temperature, and rough estimates of the thermal conductivity", "method": {"name": "Christoffel's equation for sound, starting from the crystal as relaxed in r²SCAN+rVV10", "program": "dft", "run_in": "r²SCAN+rVV10", "by_quantity": ["Debye temperature, longitudinal speed of sound, transverse speed of sound: r²SCAN+rVV10, from the elastic constants"], "in_general": "The elastic constants, from strained cells in the ground state's own method, give the speeds and the Debye temperature. Cahill's model gives the conductivity of a glass, and Slack's formula a rough one for the crystal, with no scattering calculated and the anharmonicity guessed from Poisson's ratio. In our test on 51 measured crystals, with r²SCAN's elastic constants, Slack's was typically off by a factor of 2.6, either way. The ground state's own program gives the stresses. Our own scripts fit the elastic constants to them, and apply the published formulas."}, "values": {"longitudinal_sound_speed_of_a_polycrystal_in_km/s": 2.69, "shear_sound_speed_of_a_polycrystal_in_km/s": 1.54, "Debye_mean_of_the_sound_speeds_in_km/s": 1.7, "highest_sound_speed_in_any_direction_in_km/s": 3.19, "lowest_sound_speed_in_any_direction_in_km/s": 1.29, "acoustic_impedance_of_a_polycrystal_in_MRayl": 19.3, "Debye_temperature_from_the_elastic_constants_in_K": 161, "least_lattice_thermal_conductivity_at_300_K_by_Cahill's_model_in_W/(m_K)": 0.32, "lattice_thermal_conductivity_at_300_K_by_Slack's_formula_in_W/(m_K)": 2.0}, "structure": {"cell": {"a": 8.465, "c": 6.837}, "sites": [["Tl", "4a", 0, 0, 0.25], ["Ga", "4b", 0, 0.5, 0.25], ["Te", "8h", 0.1691, 0.6691, 0]], "relaxed_in": "r²SCAN+rVV10", "starting_structure": "a measured one from the Crystallography Open Database"}, "notes_on_the_results": {"notes": ["Sound, from the elastic constants by the DFT code's r²SCAN+rVV10: in a polycrystal 2.69 km/s lengthwise and 1.54 in shear, from a bulk modulus of 29.2 GPa, a shear modulus of 17.0 GPa and a density of 7.18 g/cm³. Its acoustic impedance is 19.3 MRayl.", "The three waves' speeds in km/s are 2.47, 1.60 and 1.45 along a; 3.19, 1.60 and 1.60 along c. Over all directions they range from 1.29 to 3.19.", "Debye temperature: 161 K, from a mean speed of 1.70 km/s, which is over the single crystal's directions and weights the slowest waves most.", "Cahill's model gives 0.32 W/(m K) at 300 K for the conductivity that its lattice would have as a glass, which is roughly the least that it could have.", "Slack's formula gives 2 W/(m K) at 300 K, for 8 atoms in the primitive cell and a Grüneisen parameter of 1.53, which is only guessed from Poisson's ratio, 0.26. No scattering of phonons was calculated."]}, "run_times": {"this_calculation": ["r²SCAN+rVV10 relaxation in a fixed cell for the elastic constants, 5 runs (8 atoms, 6×6×6 k-mesh): from 4 s (1 step) to 59 s (3 steps) on 16 vCPUs, summing to 2.1 min."]}}